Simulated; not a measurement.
{"formula": "CoGa3", "space_group": "P4_2/mnm", "property": "dilute substitutional solute", "of": {"solute": "Ir"}, "method": {"name": "r²SCAN supercell, relaxed in a fixed cell and corrected for its strain", "program": "dft", "known_error": "In pure non-magnetic metals, plain r²SCAN missed 22 measured heats of solution by 0.13 eV on average and up to 0.5, 32 changes of volume by 0.6 Å³ and up to 3.8, with transition metals' the worst, and 18 bindings with a vacancy by 0.07 eV and up to 0.2, and all three heats at saturation were 0.3 to 0.7 eV too high; no compound was checked."}, "notes": ["One atom of Ir took the place of one of Co or Ga in a supercell of 64 atoms that repeats every 10.8 Å, and the atoms were relaxed in the fixed cell. Each of three unlike sites was calculated.", "An element's sites are numbered in the order in which the structure lists them."], "structure": {"cell": {"a": 6.179, "c": 6.404}, "sites": [["Co", "4f", 0.1561, 0.1561, 0], ["Ga", "4c", 0, 0.5, 0], ["Ga", "8j", 0.3481, 0.3481, 0.2578]], "relaxed_in": "r²SCAN", "starting_structure": "a measured one from the Crystallography Open Database"}, "values": {"replaces": "Co", "heat_of_solution_from_its_element_eV": -1.46, "chemical_potential_of_the_replaced_atom_for_that_heat_from_its_element_eV": -0.75, "heat_of_solution_at_saturation_eV": 0.17, "change_of_volume_Å3_per_solute_atom": 9.7}, "ground_state": {"method": "r²SCAN", "program": "dft", "energy_above_hull_meV_per_atom": 0, "magnetic_order": "none"}, "notes_on_the_results": {"notes": ["Its heat of solution on Co is −1.46 eV, counted from fcc Ir (space group Fm-3m), so dissolving it gives off heat. That is for the growth of the host that favours the solute most, with a chemical potential, counted from the element at 0 K, of −0.75 eV for Co, in equilibrium with elemental Ga. The heat would be −0.18 eV on Ga2 and 0.01 eV on Ga1, in the growth that favours each. So those differences needn't be site preferences. The Ir prefers the site of Co to that of Ga2 by 1.41 eV where the host is grown poorest in Co, and the site of Co to that of Ga2 by 0.86 eV where it is poorest in Ga. At saturation the heat on Co is 0.17 eV, with chemical potentials, counted from the elements at 0 K, of −1.44 eV for Ir and −0.56 eV for Co, in equilibrium with solid Ir₄Ga₉ (structure by analogy) and solid Ir₂Ga₉ from the Materials Project. That heat depends on how stable solid Ir₄Ga₉ really is, for which only a predicted structure was used. The higher the heat at saturation, the less dissolves.", "With the Ir on Co, relaxing moves the nearest atoms: 8 Ga by 0.09 Å outwards on average; 1 Co by 0.05 Å outwards. The Ir stays on the site, and as nearest neighbours has 8 Ga at 2.42 to 2.55 Å and 1 Co at 2.76 Å. By the cell's stress and the host's bulk modulus, each atom of Ir would swell the crystal by 9.7 Å³, or 63% of a mean atom's volume. For the fixed cell's strain, 0.02 eV has been taken off its energy there. For a large misfit, larger cells changed the heats by up to 0.2 eV in our three tests, and may change them by more. The Ir has next to no moment.", "On Ga2 the Ir would change the volume by +0.5 Å³, and has 6 Ga at 2.45 to 2.69 Å and 3 Co at 2.58 to 2.70 Å. On Ga1 it would change the volume by +2.1 Å³, and has 9 Ga at 2.54 to 3.02 Å and 2 Co at 2.63 Å.", "No site between the atoms was calculated. Each cell was relaxed again after the Ir had been pushed 0.3 Å off its place, so that no symmetry could hold it. That lowered the cell's energy by 0.10 eV for the lone Ir on Ga1, and the results above are for that form. A lower form may still have been missed. Zero-point motion and the entropy of vibrations are left out."]}, "run_times": {"this_property": ["Choice of a supercell: 2 s on 16 vCPUs (AMD EPYC).", "r²SCAN single point, 11 runs: from 13 s (16 atoms, 768 k-points) to 7.1 min (64 atoms, 192 k-points) on 16 vCPUs (AMD EPYC), summing to 28 min.", "r²SCAN relaxation in a fixed cell, 10 runs (64 atoms, 3×3×3 k-mesh): from 49 s (5 steps) to 2.6 min (7 steps) on 16 vCPUs, summing to 18 min.", "Together these used 12 vCPU-hours.", "Its runs, timed or not, include those on the perfect crystal, but not any shared ones behind its elements' energies and its competing phases."]}}